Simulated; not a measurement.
{"formula": "FeSbO2Br", "space_group": "P2_1", "property": "altermagnetism and spin splitting", "method": {"name": "r²SCAN+U+rVV10 (U = 2.5 eV on Fe)", "program": "dft", "known_error": "Its classing of a given order agreed with a second analysis for all 137 antiferromagnets in our tests, so it is as sure as the calculated order and structure."}, "notes": ["These values belong to the calculated collinear order, which may well not be the real one, and another order would have others.", "In the calculated order, spins are opposed in half of the Fe–Fe pairs at 3.14 Å and in all at 3.84 Å. The real crystal's pattern can be another.", "The values leave out spin–orbit coupling.", "The remaining notes are on the crystal's structure and ground state.", "In our tests on oxides, the gap in r²SCAN with a U missed measured ones by 0.5 eV on average, and was about as often too wide as too narrow.", "r²SCAN+U+rVV10 can choose the wrong magnetic order, or give one to a crystal that really has none.", "With a U, an order of the d orbitals can distort a crystal far more than it really does."], "structure": {"cell": {"a": 6.112, "b": 3.835, "c": 7.529, "beta": 103.96}, "sites": [["Fe", "2a", 0.1582, 0, 0.4225], ["Sb", "2a", 0.1745, 0.9942, 0.8998], ["O", "2a", 0.0202, 0.4911, 0.3604], ["O", "2a", 0.0196, 0.4938, 0.8974], ["Br", "2a", 0.4622, 0.4882, 0.6834]], "relaxed_in": "r²SCAN+U+rVV10 (U = 2.5 eV on Fe)", "starting_structure": "a calculated one from the Alexandria database"}, "values": {"is_altermagnet": false, "largest_spin_moment_within_a_sphere_μB": 3.43, "best_other_order_less_best_altermagnet_meV_per_magnetic_atom": -11}, "ground_state": {"method": "r²SCAN+U+rVV10", "program": "dft", "energy_above_hull_meV_per_atom": 50, "magnetic_order": "antiferromagnetic"}, "notes_on_the_results": {"notes": ["It isn't an altermagnet, since a translation takes one spin's atoms to the other's, which makes the two spins' bands the same at every k-point. Of the orders that were searched, the best altermagnet lies 11 meV per Fe higher. That compares the best order of each sort on the structure and k-points of the search's rougher runs, and so leaves out what each gains by relaxing.", "The remaining notes are on the crystal's structure and ground state.", "The crystal's structure is within 0.1 Å of space group P2_1/m.", "The crystal's relaxation began in space group P2_1/m with 10 atoms in the primitive cell, and didn't keep that symmetry."]}}